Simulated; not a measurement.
{"formula": "CuO", "space_group": "P4_2/mmc", "property": "surface energy and band edges", "of": {"face": "(1 0 1)", "termination": "O, with 2 Cu at 0.63 Å beneath it as cut"}, "method": {"name": "r²SCAN on a slab, with HSE06 for the band edges that are marked so", "program": "dft", "known_error": "Magnets with a gap are untested, and on ten faces of other crystals ionisation energies were on average 0.8 eV too low in r²SCAN and 0.4 eV off in HSE06, and up to 1.7 and 1.1 too low."}, "notes": ["The slab was started in the crystal's magnetic order, and no other was tried at the face.", "The band edges are the crystal's own, and leave out the face's states in the gap.", "The moments are sizes, for each element's outermost atoms, however deep those lie. Each is within a sphere whose radius is about 0.4 of its atom's shortest bond, so a change in that bond at the face changes the value by that alone.", "The cut breaks 11.7 Cu–O (1.94 Å) bonds per nm², besides 11.7 Cu–Cu (2.89 Å) contacts, for the two new faces together.", "The slab's atoms weren't shaken in DFT, so any distortion that orders the orbitals at the face may have been missed. In our tests with a U on six faces whose ions have a choice of orbitals, shaking lowered two surface energies, by 12 and 23%.", "The slab is bare and stoichiometric. A learned potential (PET-OMat) chose its cut and starting positions, from which r²SCAN relaxed it, with its middle held. A reconstruction may have been missed.", "The remaining notes are on the crystal's structure and ground state.", "r²SCAN binds monovalent Cu in oxides too weakly against divalent Cu and the metal, by about 0.1 eV for each Cu atom in our test against measurement. So it makes Cu₂O unstable against CuO and Cu, though the real one is stable.", "r²SCAN can choose the wrong magnetic order, or give one to a crystal that really has none."], "caution": "Some of these results are doubtful; see the notes after them.", "values": {"surface_energy_J_per_m2": 0.96, "ionisation_energy_eV": 5.47, "electron_affinity_eV": 5.07, "ionisation_energy_hse06_eV": 6.39, "electron_affinity_hse06_eV": 3.69, "gap_at_face_eV": 0.26, "empty_surface_states_below_conduction_bottom_eV": 0.14, "tensile_surface_stress_averaged_over_directions_N_per_m": 0.6, "outer_atoms_move_out_from_slab_middle_A": {"O": -0.14}, "moment_within_spheres_of_topmost_atoms_μB": {"Cu": 0.49}, "their_moment_within_spheres_in_the_crystal_μB": {"Cu": 0.58}}, "measured": ["Measured on CuO (monoclinic, C2/c): ionisation energy 5.42 eV.", "Measured on CuO (C2/c): ionisation energy 5.3 eV."], "structure": {"cell": {"a": 2.894, "c": 5.141}, "sites": [["Cu", "2c", 0, 0.5, 0], ["O", "2e", 0, 0, 0.25]], "relaxed_in": "r²SCAN", "starting_structure": "a calculated one from the Alexandria database", "slab": {"atoms": 56, "thickness_A": 17.7, "surface_cell": {"a": 5.79, "b": 5.9, "gamma": 90.0}}}, "ground_state": {"method": "r²SCAN", "program": "dft", "energy_above_hull_meV_per_atom": 9, "magnetic_order": "antiferromagnetic"}, "notes_on_the_results": {"notes": ["Those differ slightly, which adds to the error of any difference between the runs, and can by itself fail a check.", "The remaining notes are on the crystal's structure and ground state.", "The crystal's relaxation began in space group Cccm with 4 atoms in the primitive cell, and ended within 0.03 Å of the higher symmetry of space group P4_2/mmc.", "The crystal lies 9 meV per atom above another structure of this formula, one from the Materials Project in space group C2/c. That structure was calculated in its measured magnetic order, which our search of orders doesn't reach.", "Without a U, the gap in r²SCAN of a compound with moments on an open d shell can be several times too narrow."]}, "run_times": {"this_property": ["The learned potential PET-OMat, first guess at the structure, which DFT may not use (8 atoms): 9 s on 4 vCPUs (AMD EPYC).", "The learned potential PET-OMat, screening and relaxations of candidate slabs, 3 runs (at most 96 atoms): from 35 s (1 face) to 4.2 min (12 faces) on 16 vCPUs (AMD EPYC), summing to 6.2 min.", "r²SCAN relaxation in a fixed cell, 6 runs (spin-polarised, cell with vacuum): from 35 s (40 atoms, 16 k-points, 5 steps) to 12 min (96 atoms, 28 k-points, 5 steps) on 16 vCPUs (AMD EPYC), summing to 24 min.", "r²SCAN single point, 13 runs (spin-polarised): from 15 s (8 atoms, 375 k-points) to 20 min (96 atoms, 50 k-points, cell with vacuum) on 16 vCPUs, summing to 52 min.", "r²SCAN single point, 2 runs (8 atoms, spin-polarised): 20 s (441 k-points) and 24 s (350 k-points) on 4 vCPUs (AMD EPYC).", "r²SCAN single point with band energies, 2 runs (spin-polarised, cell with vacuum): 3.8 min (56 atoms, 25 k-points, bands at 38 k-points) and 4.2 min (88 atoms, 21 k-points, bands at 21 k-points) on 16 vCPUs (AMD EPYC).", "r²SCAN single point with band energies, 2 runs (8 atoms, bands at 1 k-point, spin-polarised): 7 s (75 k-points) and 11 s (243 k-points) on 4 vCPUs (AMD EPYC).", "HSE06 single point with band energies (8 atoms, 75 k-points, bands at 6 k-points, spin-polarised): 22 s on 16 vCPUs (AMD EPYC).", "HSE06 single point, 2 runs (spin-polarised, cell with vacuum): 2.9 min (40 atoms, 9 k-points) and 8.0 min (56 atoms, 8 k-points) on 16 vCPUs (AMD EPYC).", "HSE06 single point (64 atoms, 8 k-points, spin-polarised, cell with vacuum): 8.8 min on 32 vCPUs (AMD EPYC).", "r²SCAN relaxation in a fixed cell, with its SCF unconverged (64 atoms, 8 k-points, spin-polarised, cell with vacuum, 4 steps): 43 min on 16 vCPUs (AMD EPYC).", "r²SCAN relaxation in a fixed cell (64 atoms, 8 k-points, spin-polarised, cell with vacuum, 10 steps): 2.3 h on 32 vCPUs (AMD EPYC).", "Together these used 117 vCPU-hours.", "These runs were for 3 cuts of its faces together."]}}